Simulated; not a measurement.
{"formula": "ScSnO2", "space_group": "R-3m", "property": "surface energy and work function", "of": {"face": "(1 0 -1 1)", "termination": "half a plane of Sn, with O at 0.31 Å beneath it as cut"}, "method": {"name": "r²SCAN on a slab", "program": "dft", "known_error": "In our r²SCAN tests, work functions were 0.2 eV too low on average and up to 0.7 (37 faces of 16 crystals), and five elements' mean surface energies within 21% of measurement; compounds' are untested."}, "notes": ["The surface stress is rough: in our test on one face of a metal, it went from 0.8 to 1.9 N/m with the mesh and the thickness.", "The cut leaves half of one plane on each side, and a face that ends in a whole plane can have very different values.", "The cut breaks 9.2 Sc–O (2.13 Å) and 4.6 Sn–O (2.30 Å) bonds per nm², for the two new faces together.", "The slab is bare and stoichiometric. A learned potential (PET-OMat) chose its cut and starting positions, from which r²SCAN relaxed it. A reconstruction may have been missed, and no other thickness was tried.", "The values leave out spin–orbit coupling."], "structure": {"cell": {"a": 3.204, "c": 20.072}, "sites": [["Sc", "3a", 0, 0, 0], ["Sn", "3b", 0, 0, 0.5], ["O", "6c", 0, 0, 0.3855]], "relaxed_in": "r²SCAN", "starting_structure": "a calculated one from the Alexandria database", "slab": {"atoms": 48, "thickness_A": 16.5, "surface_cell": {"a": 6.41, "b": 6.94, "gamma": 103.3}}}, "values": {"surface_energy_J_per_m2": 1.02, "work_function_eV": 4.42, "tensile_surface_stress_averaged_over_directions_N_per_m": 1.0, "outer_atoms_move_out_from_slab_middle_A": {"Sn": -0.16}}, "ground_state": {"method": "r²SCAN", "program": "dft", "energy_above_hull_meV_per_atom": 124, "magnetic_order": "none"}, "run_times": {"this_property": ["The learned potential PET-OMat, first guess at the structure, which DFT may not use (4 atoms): 9 s on 4 vCPUs (Intel Xeon).", "The learned potential PET-OMat, screening and relaxations of candidate slabs, 3 runs (at most 112 atoms): from 43 s (1 face) to 3.3 min (12 faces) on 16 vCPUs, summing to 5.0 min.", "r²SCAN relaxation in a fixed cell (16 atoms, 84 k-points, cell with vacuum, 7 steps): 54 s on 4 vCPUs (AMD EPYC 9R45).", "r²SCAN single point, 3 runs: from 62 s (16 atoms, 170 k-points, cell with vacuum) to 92 s (8 atoms, 1,700 k-points) on 4 vCPUs, summing to 3.9 min.", "r²SCAN relaxation in a fixed cell, 2 runs (cell with vacuum, 5 steps): 28 s (24 atoms, 72 k-points) and 78 s (48 atoms, 36 k-points) on 16 vCPUs (AMD EPYC).", "r²SCAN single point, 3 runs: from 28 s (24 atoms, 136 k-points, cell with vacuum) to 74 s (48 atoms, 72 k-points, cell with vacuum) on 16 vCPUs (AMD EPYC), summing to 2.2 min.", "Together these used 2.7 vCPU-hours.", "These runs were for 3 cuts of its faces together."]}}